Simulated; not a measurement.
{"formula": "Cs2NaCoF6", "space_group": "C2/m", "property": "surface energy and band edges", "of": {"face": "(0 0 1)", "terminations": ["half a plane of Na, with Cs at 0.60 Å beneath it as cut", "half a plane of Na, with CsF3 at 1.75 Å beneath it as cut"]}, "method": {"name": "r²SCAN+U (U = 2.3 eV on Co) on a slab", "program": "dft"}, "notes": ["The cut leaves half of one plane on each side, and a face that ends in a whole plane can have very different values.", "The cut breaks 17.8 Cs–F (3.11 to 3.20 Å) and 8.9 Na–F (2.25 to 2.35 Å) bonds per nm², for the two new faces together.", "The slab's two sides differ, so its energy and stress are their means, and any pair of numbers is in the order of the terminations.", "In the slab's middle, the orbitals that have a U started from the crystal's own filling. Near its faces they went on from a thinner slab's, which had started from that too. The free atoms were slightly shaken. The outer ions' other fillings weren't searched, and one may lie lower.", "The slab is bare and stoichiometric. A learned potential (PET-OMat) chose its cut and starting positions, from which r²SCAN+U relaxed it, with its middle held.", "The remaining notes are on the crystal's structure and ground state.", "In our tests on five chlorides and bromides, the gap in r²SCAN with a U was up to 1.5 eV too narrow. We have tested no fluoride, whose gap may be several eV too narrow.", "r²SCAN+U can choose the wrong magnetic order, or give one to a crystal that really has none.", "With a U, an order of the d orbitals can distort a crystal far more than it really does."], "caution": "Some of these results are doubtful; see the notes after them.", "structure": {"cell": {"a": 10.819, "b": 6.239, "c": 10.679, "beta": 109.71}, "sites": [["Cs", "4i", 0.1302, 0, 0.3828], ["Cs", "4i", 0.2811, 0, 0.848], ["Na", "4i", 0.4056, 0, 0.2111], ["Co", "2a", 0, 0, 0], ["Co", "2d", 0, 0.5, 0.5], ["F", "4i", 0.1864, 0, 0.1093], ["F", "4i", 0.3947, 0, 0.6166], ["F", "8j", 0.0361, 0.2223, 0.8929], ["F", "8j", 0.1066, 0.2843, 0.6132]], "relaxed_in": "r²SCAN+U (U = 2.3 eV on Co)", "starting_structure": "a calculated one from the Materials Project", "slab": {"atoms": 120, "thickness_A": 30.2, "surface_cell": {"a": 6.24, "b": 10.81, "gamma": 90.1}}}, "values": {"mean_surface_energy_J_per_m2": null, "ionisation_energy_eV": null, "electron_affinity_eV": null}, "ground_state": {"method": "r²SCAN+U", "program": "dft", "energy_above_hull_meV_per_atom": 0, "magnetic_order": "ferromagnetic", "kind_of_order_is_decided_in_this_method": false}, "notes_on_the_results": {"notes": ["The slab, or the cell that it's set against, may not have kept the crystal's state of spins and orbitals. So its figures are unreliable, and none is given as a value.", "The remaining notes are on the crystal's structure and ground state.", "The crystal's structure is within 0.1 Å of space group R-3m.", "The crystal's relaxation began in space group R-3m with 20 atoms in the primitive cell, and didn't keep that symmetry.", "The magnetic order is undecided, since the lowest states are too close to rank with confidence."], "on_the_method": {"known_error": "None applies, since it gives no value."}}, "run_times": {"this_property": ["The learned potential PET-OMat, first guess at the structure, which DFT may not use (20 atoms): 13 s on 4 vCPUs (AMD EPYC).", "The learned potential PET-OMat, screening and relaxations of candidate slabs, 5 runs: from 68 s (at most 96 atoms, 1 face) to 5.2 min (at most 200 atoms, 3 faces) on 16 vCPUs, summing to 16 min.", "r²SCAN+U relaxation in a fixed cell, 9 runs (spin-polarised): from 15 s (20 atoms, 40 k-points, 5 steps) to 30 min (120 atoms, 6 k-points, cell with vacuum, 6 steps) on 16 vCPUs, summing to 63 min.", "r²SCAN+U single point, 15 runs (spin-polarised): from 6 s (20 atoms, 40 k-points) to 8.6 min (120 atoms, 8 k-points, cell with vacuum) on 16 vCPUs, summing to 28 min.", "r²SCAN+U single point (60 atoms, 81 k-points, spin-polarised, cell with vacuum): 24 min on 32 vCPUs (Intel Xeon).", "r²SCAN+U single point with band energies, 3 runs (8 k-points, bands at 17 k-points, spin-polarised, cell with vacuum): from 3.7 min (80 atoms) to 12 min (120 atoms) on 16 vCPUs, summing to 21 min.", "r²SCAN+U single point with band energies (20 atoms, 24 k-points, bands at 1 k-point, spin-polarised): 16 s on 4 vCPUs (Intel Xeon).", "HSE06 single point with band energies (20 atoms, 24 k-points, bands at 2 k-points, spin-polarised): 40 s on 16 vCPUs (AMD EPYC).", "HSE06 single point, unfinished, 2 runs (60 atoms, 4 k-points, spin-polarised, cell with vacuum): 10 to 20 h each on 16 vCPUs.", "HSE06 single point, with its SCF unconverged (60 atoms, 4 k-points, spin-polarised, cell with vacuum): 31 min on 16 vCPUs (Intel Xeon).", "Together these used 535 vCPU-hours.", "These runs were for 4 cuts of its faces together."]}}